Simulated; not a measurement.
{"formula": "Y2Hf2O7", "space_group": "Fd-3m", "property": "Seebeck coefficient against doping and temperature", "of": {"carriers": "holes"}, "method": {"name": "Boltzmann equation at a constant relaxation time, on r²SCAN's bands with spin–orbit coupling", "program": "The DFT code and BoltzTraP2 26.3.1", "known_error": "In our only tests with gaps over 1 eV in r²SCAN, on three oxides and TiCoSb, whose gaps reach 2.2 eV, it fell short of all 14 measured coefficients, typically by a third."}, "notes": ["BoltzTraP2 interpolated the bands from 40 k-points that symmetry leaves distinct, and misses further points near the edges by about 2 meV.", "Each mass is that of one parabolic band with as many holes and the same conductivity or Seebeck coefficient.", "While one sign of carrier conducts, the coefficient depends on how the relaxation time changes with energy, and not on its length. The second set of values has scattering in proportion to the density of states, which in doped crystals missed measurements by more, nearly always falling short, and sometimes had the wrong sign.", "Doping only moves the Fermi level in the static crystal's bands, which is crude at 10²¹ per cm³. Phonon drag and polarons are left out, and whether the crystal can be so doped or so heated isn't calculated.", "The remaining notes are on the crystal's structure and ground state.", "The gap in r²SCAN is typically 20 to 30% too narrow, by our tests."], "caution": "Some of these results are doubtful; see the notes after them.", "structure": {"origin_choice": 2, "cell": {"a": 10.457}, "sites": [["Y", "16c", 0, 0, 0], ["Hf", "16d", 0.5, 0.5, 0.5], ["O", "8a", 0.125, 0.125, 0.125], ["O", "48f", 0.4117, 0.125, 0.125]], "relaxed_in": "r²SCAN", "starting_structure": "a calculated one from the Materials Project"}, "values": {"net_doping_per_cm3": [1e+18, 1e+19, 1e+20, 1e+21], "seebeck_coefficient_microvolt_per_K": {"300 K": [595, 399, 221, 123], "600 K": [745, 547, 353, 180], "900 K": [798, 599, 402, 210]}, "seebeck_coefficient_with_scattering_by_density_of_states_microvolt_per_K": {"300 K": [506, 309, 126, 11], "600 K": [628, 430, 237, 81], "900 K": [706, 508, 312, 134]}, "conductivity_over_relaxation_time_1e18_per_ohm_m_s": {"300 K": [0.021, 0.21, 1.9, 15], "600 K": [0.015, 0.14, 1.4, 12], "900 K": [0.011, 0.11, 1.1, 9.9]}, "fermi_level_below_the_valence_band_top_eV": {"300 K": [-0.11, -0.05, 0.02, 0.12], "600 K": [-0.3, -0.18, -0.06, 0.08], "900 K": [-0.53, -0.35, -0.17, 0.02]}, "conductivity_mass_in_electron_masses": {"300 K": [1.4, 1.4, 1.5, 1.9], "600 K": [1.9, 1.9, 2.0, 2.3], "900 K": [2.6, 2.6, 2.6, 2.8]}, "seebeck_mass_in_electron_masses": {"300 K": [2.2, 2.2, 2.5, 4.6], "600 K": [3.5, 3.5, 3.6, 4.0], "900 K": [3.5, 3.5, 3.5, 3.5]}, "highest_power_factor_over_relaxation_time_1e10_W_per_m_K2_s": {"300 K": 22, "600 K": 40, "900 K": 44}, "doping_at_that_power_factor_per_cm3": {"300 K": 1e+21, "600 K": 1e+21, "900 K": 1e+21}, "seebeck_coefficient_at_that_power_factor_microvolt_per_K": {"300 K": 123, "600 K": 180, "900 K": 210}, "gap_of_these_bands_eV": 3.69}, "ground_state": {"method": "r²SCAN", "program": "dft", "energy_above_hull_meV_per_atom": 34, "magnetic_order": "none"}, "notes_on_the_results": {"notes": ["The bands have a gap of 3.69 eV, against a gap of 3.76 eV without spin–orbit coupling.", "Within 0.3 eV of their top, the valence bands have maxima at Γ (one valley, shared by 2 bands), at X (3 valleys, shared by 2 bands, 0.11 eV lower) and at Γ (one valley, 0.19 eV lower). Valleys with a barrier of under 15 meV between them count as one.", "The highest power factor is sought among the dopings of 10¹⁷ to 10²¹ per cm³ that give the coefficient the carriers' own sign, and leave the Fermi level within 0.5 eV of the gap. At 300, 600 and 900 K it is still rising at one of those limits."]}, "run_times": {"this_property": ["r²SCAN+SOC single point with band energies, 3 runs (22 atoms, 3×3×3 k-mesh): from 12 s (bands at 10 k-points) to 32 s (bands at 51 k-points) on 16 vCPUs (AMD EPYC), summing to 59 s.", "BoltzTraP2, band interpolation and Boltzmann transport (22 atoms, 13 bands, 40 irreducible k-points): 4 s on 4 vCPUs (AMD EPYC).", "BoltzTraP2, band interpolation and search for valleys (22 atoms, 13 bands, 40 irreducible k-points): 2 s on 4 vCPUs (AMD EPYC).", "Together these used 16 vCPU-minutes."]}}